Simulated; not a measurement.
{"formula": "Ba2(HF2)(PF6)F2", "space_group": "P-1", "property": "spin–orbit splittings at the band edges", "method": {"name": "r²SCAN with spin–orbit coupling", "program": "dft", "known_error": "In our tests on 11 semiconductors with no atom heavier than tellurium, r²SCAN's split-off energies were typically 5% under the measured ones (in Carrier and Wei, arXiv:cond-mat/0403409), while its gaps are usually too narrow, and its spin splittings have had only one test against measurement (Sakano et al., arXiv:1205.3005)."}, "notes": ["The bands, and so the gap, were made self-consistent with spin–orbit coupling, with no atom moved.", "The crystal has an inversion, which with time reversal keeps every level twofold, so no band's spins are split.", "The remaining notes are on the crystal's structure and ground state.", "The gap of a halide in r²SCAN is typically 25 to 35% too narrow, by our tests."], "values": {"r²SCAN_gap_without_the_coupling_eV": 7.1, "r²SCAN_gap_with_the_coupling_eV": 7.09, "valence_top_at": "Γ", "conduction_bottom_at": "Γ", "valence_spin_splitting_meV": 0, "valence_spin_splitting_coefficient_α_eV_Å": 0, "conduction_spin_splitting_meV": 0, "conduction_spin_splitting_coefficient_α_eV_Å": 0}, "structure": {"cell": {"a": 4.728, "b": 4.947, "c": 9.007, "alpha": 86.96, "beta": 77.38, "gamma": 81.25}, "sites": [["Ba", "2i", 0.3225, 0.5435, 0.3049], ["P", "1a", 0, 0, 0], ["H", "1f", 0.5, 0, 0.5], ["F", "2i", 0.0991, 0.085, 0.1494], ["F", "2i", 0.1648, 0.2344, 0.9011], ["F", "2i", 0.2059, 0.525, 0.5962], ["F", "2i", 0.2975, 0.7809, 0.9598], ["F", "2i", 0.4079, 0.0234, 0.3926]], "relaxed_in": "r²SCAN", "starting_structure": "a calculated one from the Open Quantum Materials Database"}, "ground_state": {"method": "r²SCAN", "program": "dft", "energy_above_hull_meV_per_atom": 20, "magnetic_order": "none"}, "notes_on_the_results": {"notes": ["Without the coupling, neither edge is a threefold level that lies clear of the other bands, so no split-off energy is given."]}, "run_times": {"this_property": ["r²SCAN+SOC single point with band energies (14 atoms, 48 k-points, with a search for the band edges over many further k-points): 19 s on 16 vCPUs (Intel Xeon)."]}}